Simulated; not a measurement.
{"formula": "Ta5Al", "space_group": "Cmmm", "property": "electric field gradients and quadrupole couplings", "method": {"name": "r²SCAN", "program": "dft", "known_error": "In our tests on 74 crystals, 83 quadrupole couplings of various elements lay typically 10% from the measured ones, and within 25% four times in five, though small ones can be far off."}, "notes": ["The gradients are for atoms at rest. Vzz is the tensor's principal value of largest size. A coupling is the size of eQVzz/h, for the isotope's tabulated quadrupole moment Q (Stone, IAEA, INDC(NDS)-0833, 2021). A site's number counts its element's sites in the structure's order.", "Spin–orbit coupling is left out, which can move the gradients at and beside Ta. In our tests it moved some heavy elements' by next to nothing, and Bi's in Bi₂Se₃ by over half."], "caution": "Some of these results are doubtful; see the notes after them.", "values": {"sites": {"Ta1": {"Vzz_1e21_V_per_m2": -18.5, "asymmetry": 0.97, "isotope": "181Ta", "quadrupole_coupling_size_MHz": 1421, "highest_NQR_line_MHz": 274}, "Ta2": {"Vzz_1e21_V_per_m2": -10.6, "asymmetry": 0.17, "isotope": "181Ta", "quadrupole_coupling_size_MHz": 812, "highest_NQR_line_MHz": 173}, "Ta3": {"Vzz_1e21_V_per_m2": -6.75, "asymmetry": 0.82, "isotope": "181Ta", "quadrupole_coupling_size_MHz": 518, "highest_NQR_line_MHz": 103}, "Al": {"Vzz_1e21_V_per_m2": 0.65, "asymmetry": 0.51, "Vzz_axis": "along c", "isotope": "27Al", "quadrupole_coupling_size_MHz": 2.3, "highest_NQR_line_MHz": 0.661}}}, "structure": {"cell": {"a": 4.52, "b": 13.63, "c": 3.437}, "sites": [["Ta", "2a", 0, 0, 0], ["Ta", "4i", 0, 0.3311, 0], ["Ta", "4j", 0, 0.1611, 0.5], ["Al", "2c", 0.5, 0, 0.5]], "relaxed_in": "r²SCAN", "starting_structure": "a calculated one from the Alexandria database"}, "ground_state": {"method": "r²SCAN", "program": "dft", "energy_above_hull_meV_per_atom": 72, "magnetic_order": "none"}, "notes_on_the_results": {"notes": ["By Löwdin's projections, Al's p orbital along the axis of Vzz holds 0.81 electrons, and the two across it 0.90 each on average. These counts move charge from anions to cations, so they compare only between sites with like neighbours, and to about 0.03 electron. In our tests an imbalance of under 0.2 electron followed the gradient poorly.", "At Ta1, Ta2 and Ta3, a coarser mesh of k-points may change the gradient by up to a quarter, or by 0.04 × 10²¹ V/m² where it is small.", "Where the asymmetry is near 1, Vzz's sign and axis say little."]}, "run_times": {"this_property": ["r²SCAN single point with electric field gradients (6 atoms, 3,900 k-points): 13 s on 16 vCPUs (AMD EPYC).", "r²SCAN single point with electric field gradients (6 atoms, 1,800 k-points): 22 s on 4 vCPUs (AMD EPYC).", "r²SCAN single point (6 atoms, 864 k-points): 14 s on 4 vCPUs (AMD EPYC).", "Together these used 5.9 vCPU-minutes."]}}